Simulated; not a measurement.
{"material": "amorphous Si₅₂Y₄₀B₈ oxynitride with 51% N", "family": "silicate glasses and oxynitrides", "design": {"base": "Si", "second": "Y", "second_percent": 40, "third": "B", "third_percent": 8, "fourth": null, "fourth_percent": 0, "nitrogen": 51}, "nominal_atomic_percent": {"B": 3.33, "N": 29.77, "O": 28.6, "Si": 21.65, "Y": 16.65}, "method": "The learned potential PET-MAD-S 1.6 cooled 6 melts of about 101 atoms (starting temperature 4000 to 4400 K) at 110 to 120 K/ps, with its pressure corrected to DFT's, to 45% of their starting temperature, and then to 300 K in a few ps. r²SCAN+rVV10 then relaxed each glass's atoms and volume at 0 K. Springs kept the hot anions from pairing. So fast a quench leaves more disorder than a real glass has, and the composition may really crystallise or unmix. VASP then calculated the cells in r²SCAN+rVV10 at one k-point, without spin. A cell counts as relaxed if no force is over 0.15 eV/Å. A learned potential proposes how the ions follow a strain or a field, and directions in which it slides are pinned. That can leave one cell's modulus a fifth too high. The moduli are Voigt's averages, an upper bound. Neighbours are counted within 1.32 times the cation's usual distance to its three nearest anions, and their means are over the cations. The mean bond length averages each kind of bond's median. The formation energy is from the elements' crystals and molecules, whose runs had their own cutoff and k-meshes, with no correction. The electrons' responses are plain r²SCAN's. The spectrum is of independent electrons on a finer mesh, with the empty bands raised by HSE06's shift. Tauc's line is fitted where α is 30,000 to 200,000 per cm, and no gap is given where it ends well below the cells' lowest transitions. The index is at 633 nm, from ε∞ in a finite field, with that spectrum's dispersion.", "check_against_measurements": {"summary": "Against measurements on dense films and bulk glasses of oxides and oxynitrides, this method's mean error, and its root-mean-square error in a change, were: density 1% low and 5% (45 cases); Young's modulus 18% low and 21% (29 cases); index 1% high and 3% (34 cases); dielectric constant κ 3% low and 37% (76 cases); Tauc gap 13% low and 23% (31 cases, and 1 with no value). Over amorphous materials of all sorts, they were 1% high and 2% for 50 bond lengths, and 1% high and 13% for 53 coordination numbers. No formation energy or thermal conductivity was compared.", "properties": {"density": {"bar": "met", "least_change_taken_as_resolved": "12%"}, "Young's modulus": {"bar": "missed, with an error in a change of 21% (23% among films), against a bar of 11% and 64% for predicting no change", "least_change_taken_as_resolved": "26%"}, "refractive index": {"bar": "missed, with an error in a change of 4.1% among films, against a bar of 3.5% and 19% for predicting no change", "least_change_taken_as_resolved": "7%"}, "dielectric constant κ": {"bar": "missed, with an error in a change of 37% (45% among films), against a bar of 15% and 90% for predicting no change", "least_change_taken_as_resolved": "45%"}, "Tauc gap": {"bar": "missed, with an error in a change of 23%, against a bar of 9% and 39% for predicting no change", "least_change_taken_as_resolved": "26%"}, "mean bond length": {"bar": "missed, with an error in a change of 2.7% among films, against a bar of 2% and 22% for predicting no change", "least_change_taken_as_resolved": "4%"}, "mean coordination number": {"bar": "missed, with an error in a change of 13% (15% among films), against a bar of 10% and 69% for predicting no change", "least_change_taken_as_resolved": "17%"}}}, "caution": "Some of these results are doubtful; see the notes after them.", "density_g_per_cm3": {"mean": 3.902, "standard_error": 0.036, "cells": 6}, "youngs_modulus_gpa": {"mean": 124.587, "standard_error": 4.18, "cells": 6}, "refractive_index": {"mean": 1.99, "standard_error": 0.016, "cells": 4}, "static_dielectric_constant": {"mean": 12.895, "standard_error": 0.983, "cells": 4}, "tauc_gap_ev": {"mean": 4.272, "standard_error": 0.115, "cells": 4}, "mean_coordination": {"mean": 4.842, "standard_error": 0.041, "cells": 6}, "mean_bond_length_angstrom": {"mean": 2.038, "standard_error": 0.005, "cells": 6}, "formation_energy_ev_per_atom": {"mean": -2.306, "standard_error": 0.014, "cells": 6}, "reuss_lower_bound_on_youngs_modulus_gpa": 110.304, "neighbours": {"B": {"N": {"number": 1.9, "median_distance_angstrom": 1.445}, "O": {"number": 0.95, "median_distance_angstrom": 1.391}}, "N": {"B": {"number": 0.21, "median_distance_angstrom": 1.445}, "Si": {"number": 1.818, "median_distance_angstrom": 1.719}, "Y": {"number": 1.669, "median_distance_angstrom": 2.419}}, "O": {"B": {"number": 0.109, "median_distance_angstrom": 1.391}, "Si": {"number": 1.155, "median_distance_angstrom": 1.66}, "Y": {"number": 1.931, "median_distance_angstrom": 2.338}}, "Si": {"N": {"number": 2.492, "median_distance_angstrom": 1.719}, "O": {"number": 1.523, "median_distance_angstrom": 1.66}}, "Y": {"N": {"number": 2.99, "median_distance_angstrom": 2.419}, "O": {"number": 3.327, "median_distance_angstrom": 2.338}}}, "spectrum": {"note": "Near and below the gap it includes the defect states that so fast a quench leaves.", "photon_energy_ev": [3.3, 3.8, 4.3, 4.8, 5.3, 5.8, 6.3, 6.8, 7.3], "epsilon_2": [0.0, 0.004, 0.059, 0.277, 0.712, 1.468, 2.087, 2.68, 3.155]}, "notes_on_the_results": {"known_limit": "Over the 6 cells of amorphous Si₅₂Y₄₀B₈ oxynitride with 51% N, 3 of the 20 B atoms have only two neighbours. The learned potential's fast quench often leaves such atoms, so boron's coordination here, and the properties that depend on it, needn't be a real glass's.", "remarks": ["HSE06's highest filled and lowest empty levels at Γ, which may be a defect's, lie 3.76, 3.95, 3.88, 4.02 eV apart in the cells. It puts the six levels on each side of the gap 0.91 eV further apart, on average, than r²SCAN does.", "Tauc's line is fitted to the cells' mean r²SCAN spectrum of independent electrons, raised by that much, where α is 30,000 to 200,000 cm⁻¹. α first reaches 10,000 cm⁻¹ at 4.45 eV and 100,000 cm⁻¹ at 5.45 eV.", "The cells' own indices are 2.013, 2.007, 1.997, 1.943, and those cells' mean density is 3.899 g/cm³."]}, "run_times": ["melt and quench on the learned potential PET-MAD-S 1.6 (with VASP's single points, to correct its pressure), 6 runs (101 to 103 atoms): 6,294 to 9,202 s each on 4 vCPUs (AMD EPYC).", "r²SCAN+rVV10 relaxation in VASP, 6 runs (101 to 103 atoms): 278 to 752 s each on 16 vCPUs (AMD EPYC, Intel Xeon).", "r²SCAN response to a field in VASP, 4 runs (101 to 103 atoms): 817 to 1,730 s each on 16 vCPUs (AMD EPYC, Intel Xeon).", "r²SCAN+rVV10 force constants in VASP, 4 runs (101 to 103 atoms): 495 to 542 s each on 16 vCPUs (AMD EPYC).", "r²SCAN+rVV10 elastic constants in VASP, 6 runs (101 to 103 atoms): 568 to 961 s each on 16 vCPUs (AMD EPYC, Intel Xeon).", "HSE06 levels in VASP, 4 runs (101 to 103 atoms): 189 to 311 s each on 16 vCPUs (AMD EPYC).", "r²SCAN optical spectrum in VASP, 4 runs (101 to 103 atoms): 543 to 815 s each on 16 vCPUs (AMD EPYC, Intel Xeon)."]}